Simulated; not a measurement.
{"formula": "Tl3AcNp2Te6", "space_group": "C2/m", "property": "effective masses", "method": {"name": "r²SCAN+rVV10 without spin–orbit coupling or phonons, as the bare bands' conductivity masses, averaged over each edge's carriers at 300 K", "program": "The DFT code and BoltzTraP2 26.3.1", "known_error": "We have no test on magnets or on f bands, whose masses depend strongly on the functional."}, "notes": ["A carrier's mass is the harmonic mean over directions.", "The distance to the next band is the least at one k-point, among the states within 0.1 eV of the edge.", "A density-of-states mass is that of one band with both spins which would hold as many carriers.", "The moments are held in their order, which a real crystal may have lost at 300 K. Another order, even of nearly the same energy, can halve or double a heavy mass.", "In reality an actinide's 5f bands are much changed by spin–orbit coupling and by correlation, which are left out, so the figures for any edge that is made of them are only a rough guide.", "Coordinates of k are in the reciprocal axes of the conventional cell.", "The remaining notes are on the crystal's structure and ground state.", "A partly filled 5f shell has several states in r²SCAN, and a calculation can end in one that is up to 0.1 eV per atom above the lowest, with another gap and another ranking of the magnetic orders.", "The ground state's moments on neptunium are the spins alone, without the orbital moments that spin–orbit coupling brings. The real moments on neptunium, and their order, may be quite different, or they may vanish.", "The ground state leaves out spin–orbit coupling, which may narrow or close its gap.", "With moments on an open 5f shell, the gap in r²SCAN+rVV10 was typically one to two thirds of HSE06's in our tests, both without spin–orbit coupling, which may narrow them.", "r²SCAN+rVV10 can choose the wrong magnetic order, or give one to a crystal that really has none."], "caution": "Some of these results are doubtful; see the notes after them.", "structure": {"cell": {"a": 7.987, "b": 13.84, "c": 8.488, "beta": 108.35}, "sites": [["Tl", "2a", 0, 0, 0], ["Tl", "4g", 0, 0.3372, 0], ["Ac", "2d", 0, 0.5, 0.5], ["Np", "4h", 0, 0.1674, 0.5], ["Te", "4i", 0.2265, 0, 0.7218], ["Te", "8j", 0.2487, 0.327, 0.7261]], "relaxed_in": "r²SCAN+rVV10", "starting_structure": "a calculated one from the Alexandria database"}, "values": {"electron_mass_mₑ": 1.2, "electron_masses_by_direction_mₑ": {"along b": 0.93, "at 3° from a": 1.1, "at 3° from the normal to the ab plane": 2.4}, "electron_density_of_states_mass_mₑ": 1.7, "effective_density_of_conduction_states_at_300_K_per_cm3": 5.6e+19, "conduction_bottom_at": "near k = (0.25, 0.97, −0.52)", "distance_to_the_next_conduction_band_of_its_spin_eV": 0.0, "distance_to_the_conduction_bottom_of_the_other_spin_eV": 0.37, "hole_mass_mₑ": 0.42, "hole_masses_by_direction_mₑ": {"at 13° from [10−1]": 0.19, "at 10° from [101]": 0.96, "along b": 1.2}, "hole_density_of_states_mass_mₑ": 0.34, "effective_density_of_valence_states_at_300_K_per_cm3": 5e+18, "valence_top_at": "zone-boundary point k = (0, 0, 0.5)", "distance_to_the_next_valence_band_of_its_spin_eV": 0.28, "distance_to_the_valence_top_of_the_other_spin_eV": 0.31}, "ground_state": {"method": "r²SCAN+rVV10", "program": "dft", "energy_above_hull_meV_per_atom": 11, "magnetic_order": "ferromagnetic", "kind_of_order_is_decided_in_this_method": false}, "notes_on_the_results": {"notes": ["HSE06 puts the conduction bottom at zone-boundary point k = (0.5, 0.5, −0.5), so the electrons' masses may differ from these.", "The remaining notes are on the crystal's structure and ground state.", "The magnetic order is undecided, since the lowest states are too close to rank with confidence.", "The gap depends on the order: in r²SCAN+rVV10 and on the same k-points, another state, with opposed spins and no net moment, has a gap that is 0.25 eV wider."]}, "run_times": {"this_property": ["r²SCAN+rVV10 single point with band energies, 7 runs (12 atoms, 96 k-points, spin-polarised): from 3.1 min (bands at 39 k-points) to 4.1 min (bands at 320 k-points) on 16 vCPUs (AMD EPYC), summing to 26 min.", "BoltzTraP2, band interpolation and Boltzmann transport (12 atoms, 13 bands, 795 irreducible k-points): 27 s on 4 vCPUs (AMD EPYC).", "Together these used 7.1 vCPU-hours."]}}